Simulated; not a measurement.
{"formula": "Y4GeO8", "space_group": "Pnma", "property": "surface energy and band edges", "of": {"face": "(1 0 0)", "termination": "2 O, with Y at 0.19 Å and Ge at 0.85 Å beneath it as cut"}, "method": {"name": "r²SCAN on a slab, with HSE06 for the band edges that are marked so", "program": "dft", "known_error": "In our tests on ten faces, ionisation energies were on average 0.4 eV off in HSE06 and 0.8 in r²SCAN, and up to 1.1 and 1.7 too low (MgO), and seven faces' affinities 0.3 and 0.4 eV off on average, and up to 0.9 and 1.2; the surface energy is untested."}, "notes": ["The cut breaks 15.5 Y–O (2.48 to 2.52 Å) bonds per nm², for the two new faces together.", "The slab is bare and stoichiometric. A learned potential (PET-OMat) chose its cut and starting positions, from which r²SCAN relaxed it, with its middle held. A reconstruction may have been missed.", "The remaining notes are on the crystal's structure and ground state.", "The gap in r²SCAN is typically 20 to 30% too narrow, by our tests."], "values": {"surface_energy_J_per_m2": 0.79, "ionisation_energy_eV": 5.96, "electron_affinity_eV": 1.96, "ionisation_energy_hse06_eV": 6.64, "electron_affinity_hse06_eV": 1.63, "gap_at_face_eV": 4.0, "tensile_surface_stress_averaged_over_directions_N_per_m": -0.6, "outer_atoms_move_out_from_slab_middle_A": {"O": 0.08}}, "structure": {"cell": {"a": 18.201, "b": 7.098, "c": 5.438}, "sites": [["Y", "4c", 0.0202, 0.25, 0.0251], ["Y", "4c", 0.2157, 0.25, 0.0289], ["Y", "8d", 0.0975, 0.0067, 0.531], ["Ge", "4c", 0.3205, 0.25, 0.491], ["O", "4c", 0.1215, 0.25, 0.2767], ["O", "4c", 0.1214, 0.25, 0.7764], ["O", "4c", 0.3356, 0.25, 0.8132], ["O", "4c", 0.4016, 0.25, 0.3114], ["O", "8d", 0.0095, 0.5258, 0.2575], ["O", "8d", 0.2261, 0.5557, 0.8645]], "relaxed_in": "r²SCAN", "starting_structure": "a guess, made by putting other elements into another crystal's structure, and relaxing or resizing it with learned potentials", "slab": {"atoms": 104, "thickness_A": 36.4, "surface_cell": {"a": 5.44, "b": 7.1, "gamma": 90.0}}}, "ground_state": {"method": "r²SCAN", "program": "dft", "energy_above_hull_meV_per_atom": 0, "magnetic_order": "none"}, "run_times": {"this_property": ["The learned potential PET-OMat, first guess at the structure, which DFT may not use (52 atoms): 17 s on 4 vCPUs (AMD EPYC).", "The learned potential PET-OMat, screening and relaxations of candidate slabs, 4 runs: from 3.4 min (at most 128 atoms, 1 face) to 15 min (at most 200 atoms, 6 faces) on 16 vCPUs (AMD EPYC), summing to 30 min.", "r²SCAN relaxation in a fixed cell, 10 runs (cell with vacuum): from 23 s (52 atoms, 9 k-points, 6 steps) to 99 s (156 atoms, 3 k-points, 8 steps) on 16 vCPUs (AMD EPYC), summing to 9.7 min.", "r²SCAN single point, 17 runs: from 13 s (52 atoms, 24 k-points) to 2.9 min (156 atoms, 8 k-points, cell with vacuum) on 16 vCPUs (AMD EPYC), summing to 15 min.", "r²SCAN single point (52 atoms, 6 k-points, cell with vacuum): 21 s on 4 vCPUs (AMD EPYC).", "r²SCAN single point with band energies, 5 runs (cell with vacuum): from 94 s (104 atoms, 12 k-points, bands at 22 k-points) to 4.8 min (156 atoms, 8 k-points, bands at 13 k-points) on 16 vCPUs (AMD EPYC), summing to 18 min.", "r²SCAN single point with band energies, 2 runs (52 atoms, 12 k-points, bands at 1 k-point): 27 to 28 s each on 4 vCPUs (AMD EPYC).", "HSE06 single point with band energies (52 atoms, 12 k-points, bands at 1 k-point): 36 s on 32 vCPUs (AMD EPYC).", "HSE06 single point, 5 runs (cell with vacuum): from 80 s (52 atoms, 6 k-points) to 3.4 min (104 atoms, 3 k-points) on 16 vCPUs (AMD EPYC), summing to 13 min.", "Together these used 23 vCPU-hours.", "These runs were for 5 cuts of its faces together."]}}